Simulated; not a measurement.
{"formula": "Cu4SnP10", "space_group": "R3m", "property": "Mössbauer parameters", "of": {"nucleus": "119Sn"}, "method": {"name": "r²SCAN", "program": "dft", "known_error": "In our tests its isomer shifts missed 27 measured ones by 0.12 mm/s on average, and its splittings were typically a quarter off, and too large for tin(II)."}, "notes": ["The parameters are for atoms at rest. The splitting has the sign of eQVzz, for the excited nucleus's tabulated quadrupole moment Q of −132 mb (Stone, IAEA, INDC(NDS)-0833, 2021).", "The isomer shift is against CaSnO₃ or SnO₂, from the density at the nucleus by a straight line that is fitted to measured shifts. How well it ranks similar crystals hasn't been tested.", "Spin–orbit coupling is left out, which can move the gradients at and beside Sn. In our tests it moved some heavy elements' by next to nothing, and Bi's in Bi₂Se₃ by over half."], "values": {"sites": {"Sn": {"isomer_shift_mm_per_s": 2.52, "quadrupole_splitting_mm_per_s": 0.92, "Vzz_1e21_V_per_m2": -11.2, "asymmetry": 0, "Vzz_axis": "along c"}}}, "structure": {"cell": {"a": 7.276, "c": 17.762}, "sites": [["Cu", "3a", 0, 0, 0], ["Cu", "9b", 0.1632, 0.8368, 0.2067], ["Sn", "3a", 0, 0, 0.4279], ["P", "3a", 0, 0, 0.873], ["P", "9b", 0.1631, 0.8369, 0.832], ["P", "9b", 0.1646, 0.8354, 0.7092], ["P", "9b", 0.1713, 0.8287, 0.3326]], "relaxed_in": "r²SCAN", "starting_structure": "a calculated one from the Materials Project"}, "ground_state": {"method": "r²SCAN", "program": "dft", "energy_above_hull_meV_per_atom": 0, "magnetic_order": "none"}, "notes_on_the_results": {"notes": ["By Löwdin's projections, Sn's valence shell holds 1.67 s and 2.29 p electrons, of which the p orbital along the axis of Vzz holds 0.89 electrons, and the two across it 0.70 each on average. These counts move charge from anions to cations, so they compare only between sites with like neighbours, and to about 0.03 electron. So small an imbalance says little about the gradient. In a few test crystals an s electron was worth about +3.6 mm/s of shift, and a p electron −0.4.", "The remaining notes are on the crystal's structure and ground state.", "At its size, the gap in r²SCAN is typically 20 to 40% too narrow, by our tests, and can be under half the real one."]}, "run_times": {"this_property": ["r²SCAN single point with electric field gradients (15 atoms, 5×5×5 k-mesh): 11 s on 4 vCPUs (AMD EPYC).", "r²SCAN single point (15 atoms, 5×5×5 k-mesh): 14 s on 4 vCPUs (AMD EPYC).", "Together these used 1.7 vCPU-minutes."]}}